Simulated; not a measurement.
{"formula": "Er", "space_group": "P6_3/mmc", "property": "relaxed structure and ground state", "method": {"name": "AM05", "program": "VASP 6.6.1", "in_general": "The crystal is relaxed with density functional theory in VASP, a plane-wave PAW code, using AM05, a GGA functional, with spin. DFT starts from a learned potential's guess (PET-MAD or PET-OMat) where that lies near the starting structure, and from the starting structure too where the guess goes far. A few collinear magnetic orders are tried wherever a moment survives, and the relaxation keeps the starting symmetry unless such an order lowers it. All this is at 0 K, for perfectly ordered crystals, without zero-point energy, spin–orbit coupling, a Hubbard U or long-range dispersion forces. VASP gives the energies, forces and stresses, and our own optimiser moves the atoms and the cell, with the stress corrected for the finite cutoff.", "caveats": ["Holding 4f in the core can leave false steps in formation energy against La and Lu, which keep it in the valence. We haven't measured them in AM05. A frozen 4f shell overstates the lanthanides' contraction. In our r²SCAN tests against measured cells, insulators' volumes were typically 2% too large with Pr or Nd and 1 to 2% too small with Dy to Tm, against 0.5% too large with Y, La or Lu.", "Our PAW files hold the 4f electrons of Er in the core, as those of a trivalent ion, so its 4f moments and levels are left out unless a method treats that shell by name."]}, "notes": ["Er is calculated as trivalent, with its 4f electrons held in the core, so their moment and levels are left out.", "Holding 4f in the core can leave false steps in formation energy against La and Lu, which keep it in the valence. We haven't measured them in AM05. A frozen 4f shell overstates the lanthanides' contraction. In our r²SCAN tests against measured cells, insulators' volumes were typically 2% too large with Pr or Nd and 1 to 2% too small with Dy to Tm, against 0.5% too large with Y, La or Lu."], "values": {"volume_Å3_per_atom": 29.49, "density_g_per_cm3": 9.42, "formation_energy_eV_per_atom": 0.0, "band_gap_eV": 0.0, "magnetic_order_without_4f_moments": "none"}, "structure": {"cell": {"a": 3.526, "c": 5.477}, "sites": [["Er", "2c", "1/3", "2/3", 0.25]], "relaxed_in": "AM05", "starting_structure": "a measured one from the Crystallography Open Database", "before_relaxation": {"space_group": "P6_3/mmc", "cell": {"a": 3.559, "c": 5.587}, "sites": [["Er", "2c", "1/3", "2/3", 0.25]]}}, "measured": ["Measured at an unlisted temperature: a = 3.559 Å and c = 5.587 Å (Spedding et al., Acta Crystallographica, 1956; COD 9010995). The relaxed volume is 3.8% smaller."], "notes_on_the_results": {"notes": ["Relaxed Er: space group P6_3/mmc, 2 atoms in the primitive cell, 29.49 Å³ per atom, 9.42 g/cm³", "Neighbours: Er has 12 Er (6 at 3.41 and 6 at 3.53 Å) [anticuboctahedron].", "Formation energy: 0.000 eV per atom, from hcp Er (space group P6_3/mmc).", "Magnetism: no moments. No lower state came from starting with parallel or opposed spins. Er's 4f moment is left out, since its 4f electrons are held in the core.", "Band gap (AM05): none, so it is a metal. The density of states at the Fermi level, averaged over about 0.1 eV, is 1.67 per eV per atom."]}, "run_times": {"this_calculation": ["VASP, AM05 single point, 7 runs (light settings): from 7 s (2 atoms, 847 k-points) to 37 s (4 atoms, 504 k-points, spin-polarised) on 16 vCPUs, summing to 1.9 min.", "The learned potential PET-OMat, finite-difference Hessian to precondition DFT's relaxation, 2 runs (2 atoms): 8 s each on 4 vCPUs (Intel Xeon).", "VASP, AM05 relaxation, 2 runs (2 atoms): 29 s (968 k-points, 3 steps) and 46 s (2,250 k-points, 4 steps) on 16 vCPUs.", "VASP, AM05 single point with band energies (2 atoms, 847 k-points, bands at 174 k-points): 15 s on 16 vCPUs (Intel Xeon).", "Together these used 55 vCPU-minutes."]}}